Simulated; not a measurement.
{"formula": "BaInNpO6", "space_group": "P-31c", "property": "relaxed structure and formation energy", "method": {"name": "r²SCAN", "program": "dft", "known_error": "On compounds of Pa to Cm in our tests, with or without rVV10, it missed over 50 measured formation enthalpies by 0.07 to 0.08 eV per atom and 147 volumes by 2.2% on average."}, "notes": ["A learned potential took the relaxation's first steps, and DFT finished it. No distortion of lower symmetry was looked for, except any that an order of spins or orbitals brings, so the crystal may be unstable against one.", "The values with spin–orbit coupling rest on a further run, with no atom moved. All the others leave it out. With Pa to Cm we haven't tested the coupling's effect on the formation energy against measurement, and it can differ much between functionals and between programs.", "The hull is built from a list of measured and predicted phases of these elements, in the same method. Most of those were relaxed by a learned potential and then loosely by DFT, which in a few left the potential's cell as it was.", "In our tests the cohesive energies of Th to Cm missed by up to 1 eV per atom.", "The formation energy is relative to bcc Ba, tetragonal In, α-Np and O₂ molecules.", "Our list of phases has no other structure of this formula, so none was compared.", "Neptunium has no stable isotope, so this crystal is radioactive.", "Where empty 5f levels set the gap, that in r²SCAN can be far narrower than a hybrid functional's, and we haven't tested it against measurement.", "With spin–orbit coupling a gap in r²SCAN is usually too narrow, so it needn't be nearer the real one than the gap without."], "values": {"formation_energy_eV_per_atom": -2.55, "energy_above_hull_meV_per_atom": 156, "cohesive_energy_eV_per_atom": 5.42, "band_gap_eV": 1.36, "gap_is_direct": true, "least_direct_gap_eV": 1.36, "density_g_per_cm3": 6.29, "volume_Å3_per_atom": 17.16, "magnetic_order": "none", "formation_energy_with_spin_orbit_eV_per_atom": -2.596, "band_gap_with_spin_orbit_eV": 1.09, "least_direct_gap_with_spin_orbit_eV": 1.09, "dimensions_of_bonding": 3, "is_polar": false, "nearest_neighbours_Å": {"Np–O": 2.02, "In–O": 2.17, "Ba–O": 2.71}, "neighbours": {"Ba": "6 O at 2.71 Å [BaO₆ octahedron, angles 84 to 96°]", "In": "6 O at 2.17 Å [InO₆ octahedron, angles 76 to 95°]", "Np": "6 O at 2.02 Å [NpO₆ octahedron, angles 83 to 95°]", "O": "1 Np at 2.02 Å, 1 In at 2.17 Å and 1 Ba at 2.71 Å"}, "shortest_distances_of_other_pairs_Å": {"In–Np": 3.23}, "lowest_mixture_of_other_formulas": [{"formula": "BaNpO4", "space_group": "Pbcm", "share_of_atoms": 0.667, "formation_energy_eV_per_atom": -3.286, "structure_is_from": "the Materials Project"}, {"formula": "In2O3", "space_group": "Ia-3", "share_of_atoms": 0.278, "formation_energy_eV_per_atom": -1.851, "structure_is_from": "the Materials Project"}, {"formula": "O2", "space_group": "C2/m", "share_of_atoms": 0.056, "formation_energy_eV_per_atom": -0.028, "structure_is_from": "the Materials Project"}], "energy_above_that_mixture_meV_per_atom": 156}, "structure": {"cell": {"a": 5.592, "c": 11.406}, "sites": [["Ba", "2b", 0, 0, 0], ["In", "2c", "1/3", "2/3", 0.25], ["Np", "2d", "2/3", "1/3", 0.25], ["O", "12i", 0.0204, 0.3845, 0.6501]], "relaxed_in": "r²SCAN", "before_relaxation": {"source": "a calculated one from the Alexandria database", "space_group": "P-31c", "cell": {"a": 5.643, "c": 11.565}, "sites": [["Ba", "2b", 0, 0, 0], ["In", "2c", "1/3", "2/3", 0.25], ["Np", "2d", "2/3", "1/3", 0.25], ["O", "12i", 0.0219, 0.3852, 0.65]]}}, "notes_on_the_results": {"notes": ["Through its 6 O, Ba shares corners with 6 In and 6 Np. Through its 6 O, In shares edges with 3 Np, and corners with 6 Ba. Through its 6 O, Np shares edges with 3 In, and corners with 6 Ba.", "No moments survive from a start with parallel spins.", "The band gap is direct, at Γ."]}, "run_times": {"relaxation_and_ground_state": ["The learned potential PET-OMat, first guess at the structure, which DFT may not use (18 atoms): 9 s on 4 vCPUs (AMD EPYC).", "r²SCAN single point, 3 runs (18 atoms): from 15 s (32 k-points) to 56 s (32 k-points, spin-polarised) on 4 vCPUs (Intel Xeon), summing to 1.7 min.", "r²SCAN single point (18 atoms, 32 k-points, spin-polarised): 29 s on 16 vCPUs (Intel Xeon).", "r²SCAN relaxation (18 atoms, 32 k-points, 5 steps): 54 s on 4 vCPUs (Intel Xeon).", "r²SCAN single point with band energies, 2 runs (18 atoms, 32 k-points): 16 s (bands at 3 k-points) and 32 s (bands at 35 k-points) on 4 vCPUs (Intel Xeon).", "r²SCAN+SOC single point with band energies, 2 runs (18 atoms, 32 k-points): 63 s (bands at 7 k-points) and 4.6 min (with a search for the band edges over many further k-points) on 16 vCPUs (Intel Xeon).", "Together these used 1.9 vCPU-hours."]}}